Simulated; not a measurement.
{"formula": "Rb3Ce2MgS6", "space_group": "C2/m", "property": "band gap", "method": {"name": "HSE06, without phonons or spin–orbit coupling", "program": "The DFT code, with its own PAW data", "known_error": "We have no test on such magnets, and in our tests on 44 magnetic insulators of 3d metals HSE06 missed the measured gap by 0.7 eV on average."}, "notes": ["The remaining notes are on the crystal's structure and ground state.", "r²SCAN leaves the 4f electron of trivalent Ce at the Fermi level, which can make an insulator a metal. A partly filled 4f shell has several states in r²SCAN, and a calculation can end in one that is up to 0.1 eV per atom above the lowest.", "r²SCAN+rVV10 can give a metal moments that are too large, or that the real one lacks, and can choose the wrong order."], "caution": "The crystal's structure or ground state is in some doubt; see the notes after the results.", "structure": {"cell": {"a": 7.065, "b": 12.243, "c": 7.937, "beta": 107.26}, "sites": [["Rb", "2a", 0, 0, 0], ["Rb", "4g", 0, 0.3344, 0], ["Ce", "4h", 0, 0.1668, 0.5], ["Mg", "2d", 0, 0.5, 0.5], ["S", "4i", 0.2373, 0, 0.6912], ["S", "8j", 0.2274, 0.3369, 0.6925]], "relaxed_in": "r²SCAN+rVV10", "starting_structure": "a calculated one from the Alexandria database"}, "values": {"band_gap_eV": 1.45, "gap_type": null, "least_direct_gap_eV": null, "sizes_of_the_largest_moments_within_atomic_spheres_μB": {"Ce": 0.99}}, "ground_state": {"method": "r²SCAN+rVV10", "program": "dft", "energy_above_hull_meV_per_atom": 13, "band_gap_eV": 0.0, "magnetic_order": "ferromagnetic", "kind_of_order_is_decided_in_this_method": false}, "notes_on_the_results": {"notes": ["By itself the majority spin has a gap of 1.45 eV, and the minority spin one of 2.42.", "The band edges were sought over the whole zone, but the least direct gap wasn't.", "HSE06's state is the lowest that the DFT code found in a search among other orbitals, spin states and valences, in the ground state's cell and magnetic order.", "It lies 28 meV per atom below the state that HSE06 reaches without a search, which over the whole zone has no gap, or one under 0.05 eV.", "Atoms of Ce whose moments are alike in size in r²SCAN+rVV10, at about 0.56 μB, have from 0.00 to 0.99 μB in it.", "Its electrons have less symmetry than the structure, which wasn't relaxed in that state.", "A distortion would probably widen the gap.", "The search can miss a lower state, and doesn't try orders of the charges or orbitals that need a larger cell.", "The gap is from a k-mesh of 48 points, and changes by under 1% on one of 144.", "The structure was relaxed as a metal's, since r²SCAN+rVV10 leaves it no gap.", "The remaining notes are on the crystal's structure and ground state.", "The magnetic order is undecided, since the lowest states are too close to rank with confidence.", "The magnetic order is in doubt, since the runs that ranked the orders may have filled the orbitals differently.", "The ground state's Fermi level lies less than 0.1 eV above a gap of about 1.3 eV, with 1 electron between them for every 12 atoms, and less than 0.1 eV below a gap of about 0.6 eV, with 1 hole between them for every 12 atoms."]}, "run_times": {"this_property": ["HSE06 single point (12 atoms, 48 k-points, spin-polarised): 67 s on 16 vCPUs (Intel Xeon).", "HSE06 search for a lower state of the electrons (12 atoms, 48 k-points, spin-polarised): 11 min on 16 vCPUs (Intel Xeon).", "HSE06 single point with a search for the band edges (12 atoms, 48 k-points, spin-polarised): 47 s on 16 vCPUs (Intel Xeon).", "HSE06 single point with a search for the band edges, on a denser k-mesh (12 atoms, 144 k-points, spin-polarised): 2.5 min on 16 vCPUs (Intel Xeon).", "HSE06 single point, repeated for the band edges of the state without a search (12 atoms, 48 k-points, spin-polarised): 2.9 min on 16 vCPUs (Intel Xeon).", "HSE06 single point for the band edges of the state without a search (12 atoms, 48 k-points, spin-polarised): 78 s on 16 vCPUs (Intel Xeon).", "Together these used 5.2 vCPU-hours."]}}